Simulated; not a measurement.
{"formula": "CaAu4As", "space_group": "F-43m", "property": "Mössbauer parameters", "of": {"nucleus": "197Au"}, "method": {"name": "r²SCAN", "program": "dft", "known_error": "Those of linear gold(I) were 11 to 38% too small, and those of square-planar gold(III) up to 1.9 mm/s off, most of all where the measured one is near zero."}, "notes": ["Spin–orbit coupling is left out, which can move the gradients at and beside Au. In our tests it moved some heavy elements' by next to nothing, and Bi's in Bi₂Se₃ by over half."], "values": {"sites": {"Au": {"isomer_shift_mm_per_s": null, "quadrupole_splitting_mm_per_s": -3.03, "Vzz_1e21_V_per_m2": -28.6, "asymmetry": 0, "Vzz_axis": "along ⟨111⟩"}}}, "structure": {"cell": {"a": 7.849}, "sites": [["Ca", "4a", 0, 0, 0], ["Au", "16e", 0.6252, 0.6252, 0.6252], ["As", "4c", 0.25, 0.25, 0.25]], "relaxed_in": "r²SCAN", "starting_structure": "a guess, made by putting other elements into another crystal's structure, and relaxing or resizing it with learned potentials"}, "ground_state": {"method": "r²SCAN", "program": "dft", "energy_above_hull_meV_per_atom": 166, "magnetic_order": "none"}, "notes_on_the_results": {"notes": ["The parameters are for atoms at rest. Velocities are for the γ ray of 77.3 keV. The splitting has the sign of eQVzz, for the ground level's tabulated quadrupole moment Q of +547 mb (Stone, IAEA, INDC(NDS)-0833, 2021).", "At Au the isomer shift comes out as +1.08 mm/s.", "By Löwdin's projections in the DFT code, Au's d orbitals hold 9.73 electrons, and dxy + dx²−y² − (dxz + dyz)/2 − dz² is +0.03, with z along the axis of Vzz. These counts move charge from anions to cations, so they compare only between sites with like neighbours, and to about 0.03 electron. A positive imbalance makes Vzz more positive, but uneven p orbitals, which aren't counted, often outweigh it.", "The isomer shift is against a source in Pt, from the density at the nucleus by a straight line that is fitted to the measured shifts of 12 sites. It misses those by nearly a fifth of their range, so the shift isn't given as a value."]}, "run_times": {"this_property": ["r²SCAN single point with electric field gradients (6 atoms, 15×15×15 k-mesh): 50 s on 4 vCPUs (Intel Xeon).", "r²SCAN single point with electric field gradients on a coarser k-mesh as a check (6 atoms, 12×12×12 k-mesh): 18 s on 4 vCPUs (Intel Xeon).", "r²SCAN single point (6 atoms, 9×9×9 k-mesh): 18 s on 4 vCPUs (Intel Xeon).", "Together these used 5.7 vCPU-minutes."]}}